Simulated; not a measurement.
{"formula": "V5Zn2", "space_group": "I4/mmm", "property": "altermagnetism and spin splitting", "method": {"name": "r²SCAN", "program": "dft", "known_error": "Its classing of a given order agreed with a second analysis for all 137 antiferromagnets in our tests, so it is as sure as the calculated order and structure."}, "notes": ["In the calculated order, spins are opposed in all of the V1–V2 pairs at 2.87 Å and in all of the V1–V1 pairs at 3.04 Å. An element's sites are numbered as they come in the structure. The real crystal's pattern can be another.", "The remaining notes are on the crystal's structure and ground state.", "r²SCAN can give a metal moments that are too large, or that the real one lacks, and can choose the wrong order.", "r²SCAN's large moments on V made several metals' volumes over 5% too large in our tests."], "caution": "The crystal's structure or ground state is in some doubt; see the notes after the results.", "structure": {"cell": {"a": 3.04, "c": 21.13}, "sites": [["V", "2a", 0, 0, 0], ["V", "4e", 0, 0, 0.1356], ["V", "4e", 0, 0, 0.4292], ["Zn", "4e", 0, 0, 0.2856]], "relaxed_in": "r²SCAN", "starting_structure": "a calculated one from the Alexandria database"}, "values": {"is_altermagnet": false, "largest_spin_moment_within_a_sphere_μB": 1.7}, "ground_state": {"method": "r²SCAN", "program": "dft", "energy_above_hull_meV_per_atom": 27, "magnetic_order": "antiferromagnetic"}, "notes_on_the_results": {"notes": ["It isn't an altermagnet, since a translation takes one spin's atoms to the other's, which makes the two spins' bands the same at every k-point. None of the orders that were searched is one.", "The remaining notes are on the crystal's structure and ground state.", "In its magnetic order, a distortion strains the crystal by up to 0.2%, which is averaged out in the structure that is given."]}}